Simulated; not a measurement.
{"film": "amorphous In–Zn oxide (In:Zn = 1:3)", "defect": "one added H", "method": "Plane-wave PAW DFT in VASP 6.6.1, with the potentials In_d, Ga_d_GW, Zn, O and H, at 450 eV, in a periodic amorphous cell of about 72 metal atoms, made self-consistent at the one k-point (¼, ¼, ¼). Each run begins with a rough one in PBEsol, which in a charged cell gives a BRMIX warning, as it starts from neutral atoms. Every run is a single point at a structure that r²SCAN relaxed in our DFT code, in a cell that a learned potential had quenched. A defect's structure is a minimum from a search about one site. It needn't be the lowest there, nor its charge the stable one. The cell has one defect for about 100 O, and a uniform background cancels any charge. Its O are matched to the perfect film's by the least movement, which also names any vacant site, and a distance from the defect is from the nearest of that site and its H. r²SCAN and LAK are meta-GGAs, and HSE06 is a screened hybrid. A quadrupole coupling, as NMR sees it, is C_Q = eQV_zz/h, where V_zz is the largest principal value in size of the electric field gradient at the nucleus, with the atoms at rest and no spin. η is that tensor's asymmetry, from 0 to 1, and near 1 the sign of C_Q means little. Q is 2.85783 for ²H, −25.58 for ¹⁷O, 772 for ¹¹⁵In, 107 for ⁷¹Ga and 122 for ⁶⁷Zn, in mb (Pyykkö, Mol. Phys. 116, 1328, 2018), the last good to 8%. The cores are frozen, so their polarisation is left out. The atoms described are any H, any hydroxyl's O, the nearest metal to any H on metal and, where electrons are trapped, the nearby metal or pair of metals whose spheres gain most s electrons in r²SCAN. Beside an H, those must also match the metals that hold the electrons in our DFT code. If that leaves no O or no metal, the most changed one is added, which is that within 4 Å whose 1s level the defect moves most, up or down. In, Ga and Zn count as bonded to O within 2.65, 2.35 and 2.5 Å, and to H within 2.45, 2.2 and 2.25, and H to O within 1.3.", "film's_making": "The film is modelled by 7 cubic, periodic and stoichiometric cells of 153 atoms, with no surface and no hydrogen of their own. A learned potential cooled each from a melt, at 30 K/ps from 1,900 to 700 K, at no pressure. Most compositions were cooled more slowly, but those like this one then tend to crystallise. 3 more of this film's cells were dropped for beginning to crystallise. r²SCAN relaxed the cells to zero pressure, though a cube keeps a shear stress of about 1 GPa, and aged them: it put a vacancy (neutral, and +2) or a proton at each O, or a hydride beside each metal atom, relaxed, undid that and relaxed again, and kept any form that was over 0.04 eV lower with no O–O or metal–metal bond. A wider search can still find lower ones. A sputtered or ALD film isn't made so, and its structure may differ.", "known_errors": "Against PySCF's r²SCAN with all electrons in 11 small molecules, the gradients at In, Ga and Zn were on average 10 to 12% too small with the usual potentials, and 2 to 4% with semicore ones, which free the next s and p shells. With either they were about 4% too small at O, and 3% too large at H. In four cells of amorphous InGaZnO₄, semicore potentials raised In's by 10%, Ga's by 9% and Zn's by 4%. No value here is corrected for that. In five defects' cells with the usual potentials, a cutoff of 600 eV or four k-points moved an element's in r²SCAN by under 1% on average. No larger cell was tried, and no second code has repeated a film.", "lab_check": "Against seven measured couplings of Zn, Ga and O in crystalline oxides and hydroxides, r²SCAN's median miss was 20%, which misses our bar of 15%, LAK's 20% and HSE06's 18%. r²SCAN's were 20 to 26% too small at three Ga, 43% at the one Zn, and up to 17% too large at three O. With semicore potentials, which we tried afterwards, its median miss was 18%. We found none at In or H, or in a film.", "series": "Quadrupole couplings: added H atoms in amorphous In–Zn oxide (In:Zn = 1:3)", "cell": {"name": "cell 7, site 83", "atoms_with_no_defect": "In18 Zn54 O81", "side_Å": 12.42, "film's_density_g/cm³": 6.03}, "charge": "+1", "hydrogen_is": "a hydroxyl", "atoms_within_4_Å_of_the_defect_or_described_below,_by_their_numbers_in_this_cell,_xyz_in_Å": "H 153: 0.00 0.00 0.00; O 76: -0.91 -0.30 -0.16; Zn 41: -1.14 0.00 -2.09; Zn 31: -2.01 0.85 1.17; Zn 23: 0.21 -0.62 2.58; O 142: -0.55 1.16 2.37; In 0: -1.18 -2.54 0.08; O 83: 0.83 -2.74 -0.48; O 104: 2.04 -0.75 1.99; Zn 33: 2.35 -1.90 0.40; O 148: -0.77 1.88 -2.49; O 84: 1.02 3.15 0.05; Zn 59: 0.58 2.69 1.86; O 94: -0.83 -2.42 2.12; O 130: -0.01 -1.09 -3.16; Zn 66: 1.57 -1.89 -2.29; O 137: -2.28 2.62 0.43; O 77: 3.04 -1.22 -1.24; Zn 69: 3.25 0.74 1.95; O 127: -3.18 -2.16 -0.41; O 133: -3.33 -0.40 1.93; Zn 30: 1.05 2.48 -2.78; O 85: 2.76 1.78 -2.16; Zn 34: -1.96 3.08 -1.54; Zn 62: 2.84 2.76 -0.34", "nuclei": [{"nucleus": "²H of atom 153", "is": "a hydroxyl's H", "neighbours_(and_how_many_O_each_metal_has)": "nearest O at 0.969 and 2.70 Å; its O has Zn at 1.97 Å (4 O), Zn at 2.07 Å (4 O), In at 2.27 Å (5 O)", "C_Q_MHz": {"r²SCAN": 0.296, "LAK": 0.297, "HSE06": 0.298}, "η": {"r²SCAN": 0.03, "LAK": 0.03, "HSE06": 0.03}}, {"nucleus": "¹⁷O of atom 76", "is": "a hydroxyl's O", "neighbours_(and_how_many_O_each_metal_has)": "Zn at 1.97 Å (4 O), Zn at 2.07 Å (4 O), In at 2.27 Å (5 O); H at 0.969 Å", "from_the_defect_Å": 0.97, "in_the_perfect_film": "Zn at 1.90 Å (4 O), Zn at 1.94 Å (4 O), In at 2.11 Å (5 O), Zn at 2.44 Å (5 O)", "moved_from_there_Å": 0.21, "in_the_perfect_film_in_r²SCAN": {"C_Q_MHz": 3.3, "η": 0.15}, "C_Q_MHz": {"r²SCAN": -6.65, "LAK": -7.0, "HSE06": -6.65}, "η": {"r²SCAN": 0.21, "LAK": 0.17, "HSE06": 0.2}}, {"nucleus": "¹¹⁵In of atom 0", "is": "the most changed metal within 4 Å", "neighbours": "O at 2.07, 2.09, 2.09, 2.13 and 2.27 Å; nearest metal Zn at 3.03 Å", "from_the_defect_Å": 2.8, "in_the_perfect_film": "O at 2.09, 2.11, 2.12, 2.14 and 2.15 Å; nearest metal Zn at 3.06 Å", "moved_from_there_Å": 0.05, "in_the_perfect_film_in_r²SCAN": {"C_Q_MHz": 192, "η": 0.15}, "C_Q_MHz": {"r²SCAN": 293, "LAK": 291, "HSE06": 312}, "η": {"r²SCAN": 0.36, "LAK": 0.36, "HSE06": 0.36}}], "other_atoms_within_4_Å": {"columns": "the atom (and its neighbours), its distance from the defect in Å, C_Q in MHz in the perfect film in r²SCAN, the same here in r²SCAN, LAK and HSE06, and η here in r²SCAN", "rows": ["Zn 41 (4 O) 2.38 16.7 11.9 12.1 12.0 0.71", "Zn 31 (4 O) 2.47 -10.8 18.2 18.7 19.0 0.28", "Zn 23 (4 O, was 5 O) 2.66 23.6 29.8 30.3 30.2 0.44", "O 142 (Zn4) 2.70 -1.63 -1.42 1.33 -1.46 1.00", "O 83 (InZn3) 2.90 1.70 2.11 1.90 2.25 0.78", "O 104 (Zn4) 2.95 -2.05 -2.20 -2.13 -2.23 0.35", "Zn 33 (4 O) 3.05 -15.5 -15.7 -15.9 -16.5 0.53", "O 148 (Zn4) 3.22 -2.09 -2.12 -2.04 -2.15 0.88", "O 84 (Zn3) 3.32 4.28 4.04 3.69 4.26 0.53", "Zn 59 (4 O) 3.32 -14.4 -11.7 -11.8 -12.2 0.84", "O 94 (InZn3) 3.32 -1.95 2.06 1.94 2.22 0.52", "O 130 (InZn3) 3.35 -1.60 -1.36 -1.31 -1.46 0.86", "Zn 66 (5 O, was 4 O) 3.35 -22.6 -22.7 -23.0 -23.8 0.61", "O 137 (InZn3) 3.50 -1.77 -1.71 -1.71 -1.67 0.36", "O 77 (Zn4) 3.50 2.98 2.91 2.71 3.03 0.62", "Zn 69 (4 O) 3.86 -15.8 -15.1 -15.4 -15.9 0.84", "O 127 (In3) 3.86 4.55 4.43 3.98 4.76 0.85", "O 133 (InZn3) 3.87 -0.67 0.72 0.69 0.74 0.87", "Zn 30 (4 O) 3.87 -15.5 -15.2 -15.5 -15.9 0.98", "O 85 (Zn4) 3.93 -2.12 -2.07 1.97 -2.13 0.95", "Zn 34 (4 O) 3.96 17.8 17.6 18.0 18.1 0.51", "Zn 62 (4 O) 3.97 -21.5 -21.3 -21.5 -22.3 0.79"]}, "run_times": ["r²SCAN ground state, with core levels and field gradients, in VASP, 2 runs (153 to 154 atoms): 355 to 453 s each on 16 vCPUs (AMD EPYC, Intel Xeon).", "LAK ground state, with core levels and field gradients, in VASP (154 atoms): 696 s on 16 vCPUs (AMD EPYC).", "HSE06 ground state, with core levels and field gradients, in VASP (154 atoms): 1,648 s on 16 vCPUs (Intel Xeon)."]}